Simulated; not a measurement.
{"material": "amorphous Zr₀.₈Mg₀.₂O₁.₈ on monolayer MoS₂", "family": "amorphous insulators on monolayer channels", "design": {"channel": "MoS2", "host": "Zr", "guest": "Mg", "share": 0.2, "nitrogen": 0}, "what": "one periodic stack of amorphous Zr₀.₈Mg₀.₂O₁.₈ and monolayer MoS₂, with two interfaces", "formula": "Mg8Mo12Zr32H8O76S24", "method": "A stack is periodic, with one perfect trigonal prismatic sheet of 12 formula units between the two faces of a film of the insulator. The film was melted and quenched alone by the learned potential PET-MAD, with every mass set to 25 u, and four hydrogens on each face, which extra anions balance (two H₂O in an oxide). Restraints kept it within 21 Å, the anions apart, and each hydrogen on an anion near its face. That potential, with D3's dispersion, laid the sheet on the film and set the stack's height. Then r²SCAN+rVV10 relaxed its atoms for up to about eight steps at Γ, and r²SCAN at one other k-point lined up the sheet and the film's middle by the potentials at their atoms. The insulator's edges are medians over 6 cells of the glass alone, which PET-MAD quenched and r²SCAN relaxed. They are from PBE0 with 1/ε∞ of exact exchange, in one snapshot of PET-MAD's zero-point and 300 K vibrations. The sheet is cut from the 2H crystal, as r²SCAN+rVV10 relaxes that. Its edges are the free sheet's in HSE06, each moved as spin–orbit coupling moves r²SCAN's. The code is our DFT code, but for the crystal, the spin–orbit shifts and the glass's ε∞, which are VASP's.", "check_against_measurements": {"summary": "This method failed its check, against 20 barriers for holes by photoemission on MoS₂ and WS₂ of one or more layers. A change of insulator was 1.31 eV off (root mean square), where 0.5 was allowed and predicting no change gives 1.28. The values were 1.0 eV off, and the worst, one each of TiO₂ and ZnO, 2.5 eV. Three changes of channel on silica were 0.95 eV off, against 0.57. Six conduction edges by internal photoemission were from 0.4 eV too low to 1.4 eV too high. These figures are from before hydrogen was tethered to the anions in the melt. The channel's gap, which the barrier for electrons subtracts, is unchecked, as are the density, the permittivity and the bonds.", "properties": {}}, "caveats": ["The barriers rest on the dipoles of the film's faces, which the potential and the assumed amount of hydrogen set, and the standard errors leave that out. The potential feels no long-range field, and nothing keeps a film unpolarised. So a stack's barriers are for the film's middle, between faces whose own can differ by 2 eV. An insulator that is grown on a sheet may meet it quite differently, and its screening of the sheet's gap isn't included.", "A stack has a gap if r²SCAN gives it over 0.3 eV at its one k-point. The others are averaged in, and the mean is unsound if they are the majority.", "By our own rule, a cell is partly crystallised if its cations' strongest Bragg peak is over half a perfect crystal's. Glassy ones have 0.15 to 0.4 of it, and some lie between.", "The hybrid's gaps of these glasses can miss those of real films by about 2 eV either way. Silica's is 9.9 eV against a measured 8.9 (Afanas'ev and Stesmans, 2000).", "The quick quench leaves defects in some films, such as molecules of water, or silicon with under four anions."], "against_photoemission": "This very pair wasn't compared. In the check's ZrO₂ on monolayer MoS₂, the barrier for holes is 1.51 eV below one group's measured value. In the check's ZrO₂ on multilayer MoS₂, the barrier for holes is 0.23 eV above one group's measured value. Those two groups' measurements conflict by about 1.7 eV, once the calculated change with thickness is allowed for. This design may miss by another amount.", "this_stack": {"electron_barrier_ev": 2.617, "hole_barrier_ev": 1.17, "r2scan_gap_at_one_k_point_ev": 1.965}, "mean_of_all_stacks": {"electron_barrier_ev": 2.257, "hole_barrier_ev": 1.531, "percent_with_a_gap": 100.0}, "partly_crystallised": false, "strongest_bragg_peak_of_the_cations": 0.323, "closest_pair_across_without_hydrogen": {"atoms": "S–O", "angstrom": 2.89}, "hydrogens_on_no_anion": 0, "oxygens_with_two_or_more_hydrogens": 0, "quench_ps": 15.3, "structure_from_learned_potential": {"lattice_angstrom": [[11.0, 0.0, 0.0], [-5.5, 9.526, 0.0], [0.0, 0.0, 23.305]], "sites_fractional": [["Mo", 0.1907, 0.6636, 0.0659], ["S", 0.8574, 0.332, 0.9995], ["S", 0.8583, 0.3312, 0.133], ["Mo", 0.3593, 0.9981, 0.0662], ["S", 0.0235, 0.6635, 0.9995], ["S", 0.0253, 0.6651, 0.1331], ["Mo", 0.1916, 0.1656, 0.0669], ["S", 0.8572, 0.8301, 0.9992], ["S", 0.8573, 0.8316, 0.1318], ["Mo", 0.3587, 0.4985, 0.0672], ["S", 0.0261, 0.1655, 0.9991], ["S", 0.0236, 0.1662, 0.1323], ["Mo", 0.5263, 0.8307, 0.0656], ["S", 0.1921, 0.4978, 0.9995], ["S", 0.1899, 0.4979, 0.1331], ["Mo", 0.5267, 0.3317, 0.0682], ["S", 0.1923, 0.9992, 0.9999], ["S", 0.1914, 0.998, 0.1322], ["Mo", 0.6902, 0.6629, 0.0662], ["S", 0.3623, 0.3323, 0.0025], ["S", 0.3579, 0.3317, 0.1344], ["Mo", 0.8579, 0.9987, 0.0654], ["S", 0.5243, 0.6628, 0.9994], ["S", 0.5258, 0.6655, 0.1331], ["Mo", 0.6919, 0.1651, 0.0663], ["S", 0.3581, 0.831, 0.9992], ["S", 0.3598, 0.8294, 0.1318], ["Mo", 0.8576, 0.4977, 0.0668], ["S", 0.5255, 0.1663, 0.0002], ["S", 0.5254, 0.1634, 0.1338], ["Mo", 0.0245, 0.8305, 0.0659], ["S", 0.6906, 0.4963, 0.0004], ["S", 0.6927, 0.4994, 0.1341], ["Mo", 0.024, 0.3318, 0.0657], ["S", 0.6917, 0.9991, 0.9988], ["S", 0.692, 0.9983, 0.1326], ["O", 0.837, 0.041, 0.3041], ["O", 0.1363, 0.482, 0.3992], ["O", 0.898, 0.6818, 0.79], ["O", 0.6947, 0.7114, 0.383], ["O", 0.7524, 0.7288, 0.2744], ["Mg", 0.1127, 0.1276, 0.8541], ["Mg", 0.2181, 0.7219, 0.4924], ["O", 0.3273, 0.8417, 0.5662], ["Zr", 0.8685, 0.9928, 0.4591], ["Zr", 0.7371, 0.4748, 0.7833], ["Zr", 0.3815, 0.3803, 0.505], ["O", 0.0291, 0.6675, 0.4376], ["Zr", 0.8219, 0.6664, 0.4453], ["O", 0.0785, 0.9031, 0.7292], ["Zr", 0.6496, 0.3297, 0.4473], ["O", 0.9569, 0.9764, 0.5354], ["Zr", 0.4989, 0.9651, 0.4147], ["Zr", 0.4803, 0.7693, 0.5733], ["O", 0.9009, 0.192, 0.717], ["O", 0.6294, 0.9858, 0.8253], ["O", 0.6394, 0.1081, 0.7212], ["O", 0.1541, 0.0135, 0.34], ["O", 0.1416, 0.685, 0.7266], ["O", 0.8002, 0.2971, 0.6165], ["Zr", 0.8394, 0.5069, 0.5881], ["O", 0.2842, 0.1896, 0.5566], ["Zr", 0.1029, 0.273, 0.7448], ["O", 0.9612, 0.8803, 0.4256], ["O", 0.1353, 0.5185, 0.5213], ["Zr", 0.3728, 0.8025, 0.292], ["O", 0.8978, 0.9414, 0.6441], ["Zr", 0.2972, 0.4946, 0.3454], ["O", 0.038, 0.7205, 0.3279], ["Zr", 0.1112, 0.788, 0.7965], ["O", 0.4564, 0.271, 0.6933], ["O", 0.0437, 0.5829, 0.6188], ["O", 0.5617, 0.0905, 0.4898], ["O", 0.1556, 0.1698, 0.6797], ["Zr", 0.0952, 0.1041, 0.5966], ["O", 0.0877, 0.935, 0.8585], ["O", 0.268, 0.9281, 0.4684], ["O", 0.1812, 0.3084, 0.3063], ["Zr", 0.0395, 0.3472, 0.4684], ["O", 0.9729, 0.1668, 0.8185], ["O", 0.4478, 0.241, 0.4778], ["Zr", 0.2702, 0.0964, 0.7192], ["O", 0.5271, 0.1338, 0.5946], ["O", 0.3346, 0.6754, 0.6364], ["O", 0.5461, 0.3841, 0.8126], ["O", 0.3218, 0.993, 0.7972], ["O", 0.8746, 0.6949, 0.6382], ["Mg", 0.2861, 0.5961, 0.7286], ["O", 0.2207, 0.6034, 0.2997], ["O", 0.3492, 0.9644, 0.6915], ["O", 0.4377, 0.7756, 0.7551], ["O", 0.2662, 0.3055, 0.8851], ["O", 0.3184, 0.8679, 0.3678], ["O", 0.5257, 0.7853, 0.2542], ["O", 0.8669, 0.664, 0.5313], ["O", 0.4477, 0.6002, 0.5229], ["Zr", 0.6192, 0.2453, 0.6672], ["Zr", 0.0499, 0.115, 0.3218], ["Zr", 0.516, 0.4951, 0.6597], ["O", 0.2369, 0.2029, 0.7844], ["O", 0.7715, 0.3689, 0.517], ["O", 0.2749, 0.8956, 0.2461], ["O", 0.1275, 0.4327, 0.6868], ["Zr", 0.1788, 0.461, 0.6021], ["Zr", 0.1376, 0.8662, 0.3971], ["O", 0.4737, 0.4778, 0.3069], ["Zr", 0.8623, 0.7845, 0.7127], ["O", 0.44, 0.799, 0.4758], ["O", 0.1503, 0.6768, 0.8509], ["Zr", 0.2118, 0.8022, 0.6421], ["O", 0.2065, 0.446, 0.7946], ["O", 0.5192, 0.6263, 0.8449], ["Zr", 0.5334, 0.6844, 0.4426], ["O", 0.0304, 0.9996, 0.2451], ["Mg", 0.6732, 0.5657, 0.3277], ["O", 0.8626, 0.1569, 0.5], ["Mg", 0.094, 0.8734, 0.2718], ["Mg", 0.4657, 0.9633, 0.7568], ["Mg", 0.7727, 0.0167, 0.6736], ["O", 0.622, 0.5054, 0.4686], ["Zr", 0.3613, 0.0591, 0.5381], ["Zr", 0.595, 0.7987, 0.7981], ["Zr", 0.9875, 0.5222, 0.3598], ["O", 0.4583, 0.718, 0.363], ["O", 0.6597, 0.9636, 0.5935], ["O", 0.1807, 0.953, 0.6045], ["Zr", 0.8107, 0.793, 0.5781], ["O", 0.8004, 0.3404, 0.8159], ["O", 0.7897, 0.4216, 0.7082], ["O", 0.6806, 0.5946, 0.724], ["O", 0.3485, 0.4293, 0.6018], ["O", 0.5765, 0.982, 0.3267], ["O", 0.6129, 0.697, 0.617], ["O", 0.6859, 0.9481, 0.4146], ["O", 0.0517, 0.2592, 0.5861], ["O", 0.7547, 0.8821, 0.7409], ["O", 0.8826, 0.3531, 0.3073], ["O", 0.966, 0.1557, 0.3969], ["O", 0.1844, 0.2934, 0.4785], ["O", 0.4028, 0.4912, 0.7274], ["Mg", 0.9901, 0.4929, 0.697], ["Zr", 0.6629, 0.8436, 0.3185], ["Zr", 0.7122, 0.1549, 0.5522], ["O", 0.393, 0.4843, 0.4207], ["O", 0.723, 0.7886, 0.4939], ["Zr", 0.392, 0.433, 0.8149], ["O", 0.6408, 0.4319, 0.6157], ["O", 0.8707, 0.3388, 0.4176], ["O", 0.6084, 0.1801, 0.3858], ["O", 0.7768, 0.5065, 0.3827], ["Zr", 0.7876, 0.1808, 0.3529], ["Zr", 0.7942, 0.166, 0.7923], ["H", 0.9526, 0.9768, 0.2201], ["H", 0.7321, 0.7177, 0.234], ["H", 0.3283, 0.9705, 0.2195], ["H", 0.4384, 0.4219, 0.2727], ["H", 0.0445, 0.8844, 0.8932], ["H", 0.1649, 0.5973, 0.8515], ["H", 0.2579, 0.353, 0.9181], ["H", 0.3316, 0.0356, 0.8343]]}, "structure_after_r2scan": {"lattice_angstrom": [[11.0, 0.0, 0.0], [-5.5, 9.526, 0.0], [0.0, 0.0, 23.305]], "sites_fractional": [["Mo", 0.2371, 0.6625, 0.0584], ["S", 0.9032, 0.3283, 0.991], ["S", 0.9047, 0.3284, 0.1254], ["Mo", 0.4046, 0.9951, 0.058], ["S", 0.0703, 0.6616, 0.9913], ["S", 0.0706, 0.662, 0.1256], ["Mo", 0.2379, 0.1629, 0.0578], ["S", 0.9029, 0.8272, 0.9915], ["S", 0.9035, 0.8271, 0.1251], ["Mo", 0.4045, 0.495, 0.0587], ["S", 0.0687, 0.1595, 0.9911], ["S", 0.071, 0.163, 0.1247], ["Mo", 0.5706, 0.828, 0.0587], ["S", 0.2382, 0.4967, 0.9918], ["S", 0.2366, 0.4947, 0.1252], ["Mo", 0.5712, 0.328, 0.0592], ["S", 0.2382, 0.9955, 0.9909], ["S", 0.2375, 0.9968, 0.1241], ["Mo", 0.7364, 0.6605, 0.0585], ["S", 0.4071, 0.3293, 0.992], ["S", 0.4036, 0.3281, 0.1258], ["Mo", 0.9033, 0.9945, 0.0586], ["S", 0.5705, 0.6614, 0.9915], ["S", 0.5706, 0.6614, 0.1259], ["Mo", 0.7377, 0.1615, 0.0585], ["S", 0.4045, 0.8283, 0.9911], ["S", 0.4039, 0.8285, 0.1253], ["Mo", 0.9042, 0.4951, 0.0585], ["S", 0.5716, 0.1622, 0.9914], ["S", 0.5708, 0.1606, 0.1257], ["Mo", 0.0708, 0.828, 0.0581], ["S", 0.7368, 0.4941, 0.9915], ["S", 0.7378, 0.4951, 0.1259], ["Mo", 0.0701, 0.3284, 0.0578], ["S", 0.7368, 0.9944, 0.9914], ["S", 0.7373, 0.9946, 0.1259], ["O", 0.8233, 0.0397, 0.3066], ["O", 0.1202, 0.4795, 0.401], ["O", 0.8864, 0.6835, 0.7941], ["O", 0.6817, 0.7139, 0.3854], ["O", 0.7344, 0.7273, 0.275], ["Mg", 0.1048, 0.1325, 0.8564], ["Mg", 0.204, 0.7226, 0.4957], ["O", 0.3143, 0.845, 0.5682], ["Zr", 0.8557, 0.994, 0.4616], ["Zr", 0.7251, 0.4777, 0.7864], ["Zr", 0.3701, 0.3818, 0.5079], ["O", 0.0161, 0.6683, 0.4401], ["Zr", 0.8087, 0.6677, 0.4482], ["O", 0.0673, 0.9005, 0.7303], ["Zr", 0.6376, 0.3305, 0.449], ["O", 0.9442, 0.9787, 0.5381], ["Zr", 0.4846, 0.9653, 0.4167], ["Zr", 0.4686, 0.7736, 0.5751], ["O", 0.892, 0.1983, 0.7204], ["O", 0.6198, 0.9891, 0.8293], ["O", 0.6294, 0.1098, 0.724], ["O", 0.1403, 0.0124, 0.3418], ["O", 0.1305, 0.6861, 0.7292], ["O", 0.7876, 0.2995, 0.6192], ["Zr", 0.8259, 0.5095, 0.5912], ["O", 0.2725, 0.1907, 0.5588], ["Zr", 0.0943, 0.2778, 0.7471], ["O", 0.9478, 0.8809, 0.4282], ["O", 0.1217, 0.5197, 0.5238], ["Zr", 0.3587, 0.8012, 0.2939], ["O", 0.8845, 0.9429, 0.647], ["Zr", 0.2835, 0.4947, 0.3483], ["O", 0.0222, 0.7193, 0.3304], ["Zr", 0.0994, 0.7885, 0.7989], ["O", 0.4461, 0.2713, 0.6978], ["O", 0.0298, 0.5844, 0.6218], ["O", 0.5497, 0.0924, 0.4918], ["O", 0.1434, 0.17, 0.6825], ["Zr", 0.084, 0.1059, 0.599], ["O", 0.0739, 0.9371, 0.8605], ["O", 0.2565, 0.9296, 0.4699], ["O", 0.1708, 0.3072, 0.3096], ["Zr", 0.0266, 0.3479, 0.4711], ["O", 0.9647, 0.1723, 0.8218], ["O", 0.4362, 0.2432, 0.4799], ["Zr", 0.2585, 0.0974, 0.7216], ["O", 0.5154, 0.1361, 0.5972], ["O", 0.3219, 0.6779, 0.6383], ["O", 0.5356, 0.3859, 0.8178], ["O", 0.3093, 0.9939, 0.7999], ["O", 0.8588, 0.6956, 0.6407], ["Mg", 0.275, 0.5998, 0.7312], ["O", 0.207, 0.6029, 0.3024], ["O", 0.3373, 0.9651, 0.694], ["O", 0.4304, 0.7784, 0.7569], ["O", 0.2546, 0.3154, 0.889], ["O", 0.3047, 0.8704, 0.3685], ["O", 0.5112, 0.7833, 0.2561], ["O", 0.852, 0.6658, 0.5337], ["O", 0.4345, 0.6019, 0.526], ["Zr", 0.6074, 0.2462, 0.6701], ["Zr", 0.0368, 0.1142, 0.3241], ["Zr", 0.5047, 0.4978, 0.6622], ["O", 0.2273, 0.2055, 0.7872], ["O", 0.7576, 0.3716, 0.5195], ["O", 0.2543, 0.8814, 0.2437], ["O", 0.117, 0.4357, 0.6891], ["Zr", 0.1682, 0.4635, 0.6043], ["Zr", 0.124, 0.8657, 0.3997], ["O", 0.46, 0.4768, 0.3102], ["Zr", 0.8505, 0.7878, 0.7152], ["O", 0.4278, 0.8005, 0.4782], ["O", 0.1413, 0.6739, 0.8508], ["Zr", 0.1985, 0.8031, 0.6446], ["O", 0.196, 0.4501, 0.798], ["O", 0.5067, 0.629, 0.8473], ["Zr", 0.5193, 0.6837, 0.4455], ["O", 0.018, 0.9982, 0.2459], ["Mg", 0.6594, 0.567, 0.3304], ["O", 0.8504, 0.1585, 0.5023], ["Mg", 0.0818, 0.8723, 0.2744], ["Mg", 0.4541, 0.9649, 0.7587], ["Mg", 0.7629, 0.0222, 0.6767], ["O", 0.6074, 0.5079, 0.4707], ["Zr", 0.3511, 0.0613, 0.54], ["Zr", 0.5861, 0.8029, 0.8014], ["Zr", 0.972, 0.5206, 0.3621], ["O", 0.445, 0.7191, 0.3656], ["O", 0.6483, 0.9666, 0.5952], ["O", 0.1684, 0.955, 0.6076], ["Zr", 0.7966, 0.7956, 0.5807], ["O", 0.7912, 0.3446, 0.8178], ["O", 0.7762, 0.4254, 0.7104], ["O", 0.6672, 0.5996, 0.7285], ["O", 0.3375, 0.4296, 0.6048], ["O", 0.5616, 0.981, 0.3282], ["O", 0.5995, 0.6994, 0.6198], ["O", 0.6747, 0.9546, 0.4161], ["O", 0.0399, 0.2616, 0.5893], ["O", 0.7475, 0.8893, 0.7449], ["O", 0.8692, 0.3517, 0.3099], ["O", 0.9551, 0.1562, 0.3992], ["O", 0.1712, 0.2956, 0.4827], ["O", 0.3862, 0.4867, 0.7297], ["Mg", 0.9774, 0.4936, 0.6998], ["Zr", 0.6488, 0.8439, 0.3209], ["Zr", 0.7007, 0.1588, 0.5541], ["O", 0.3764, 0.4851, 0.424], ["O", 0.7091, 0.7919, 0.4965], ["Zr", 0.3825, 0.4359, 0.8171], ["O", 0.6259, 0.432, 0.6185], ["O", 0.8546, 0.3375, 0.4202], ["O", 0.5937, 0.1801, 0.3875], ["O", 0.763, 0.5069, 0.3853], ["Zr", 0.7727, 0.1788, 0.3559], ["Zr", 0.7847, 0.169, 0.7959], ["H", 0.9342, 0.9703, 0.224], ["H", 0.6983, 0.7087, 0.2364], ["H", 0.3008, 0.9477, 0.2131], ["H", 0.4161, 0.4001, 0.2834], ["H", 0.0092, 0.8804, 0.8902], ["H", 0.1542, 0.5932, 0.8466], ["H", 0.2181, 0.3683, 0.9081], ["H", 0.3222, 0.0391, 0.8367]]}, "definitions": "The barrier for holes is the channel's valence edge less the insulator's, and that for electrons is the insulator's conduction edge less the channel's. By our own rule, the glass's valence edge passes over one filled level for every 20 anions, which in oxides usually puts it 0.2 to 0.7 eV under the highest, and with nitrogen can put it further. Its conduction edge passes over up to as many empty levels that are spread over fewer than ten atoms.", "run_times": ["r²SCAN and HSE06 on the channel in our DFT code, 2 runs (3 to 12 atoms): 8 to 30 s each on 16 vCPUs (AMD EPYC, Intel Xeon).", "melt, quench and vibrations of the glass with PET-MAD, 6 runs (98 atoms): 1,348 to 2,539 s each on 4 vCPUs (AMD EPYC).", "r²SCAN relaxation of the glass in our DFT code, 6 runs (98 atoms): 128 to 372 s each on 16 vCPUs (AMD EPYC, Intel Xeon).", "levels of the glass in our DFT code, once with HSE06 and twice with dielectric-dependent PBE0, 6 runs (98 atoms): 221 to 658 s each on 16 vCPUs (AMD EPYC, Intel Xeon).", "melt and quench of the film with PET-MAD, 16 runs (124 atoms): 1,217 to 3,455 s each on 4 vCPUs (AMD EPYC, Intel Xeon).", "relaxation of the sheet on the film with PET-MAD and D3, 16 runs (160 atoms): 345 to 771 s each on 4 vCPUs (AMD EPYC, Intel Xeon).", "r²SCAN+rVV10 relaxation of the stack in our DFT code, 16 runs (160 atoms): 58 to 186 s each on 16 vCPUs (AMD EPYC, Intel Xeon)."]}